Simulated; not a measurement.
{"formula": "Li2AgSbSe4", "space_group": "I-4", "property": "band gap", "method": {"name": "HSE06, without phonons or spin–orbit coupling, but for the values that name the coupling", "program": "dft", "known_error": "In our tests on 80 compounds of Cu or Ag, HSE06 missed the measured gap by 0.35 eV on average, and was usually too narrow."}, "notes": ["The change that spin–orbit coupling makes to the gap is from HSE06 made self-consistent with it."], "values": {"band_gap_eV": 1.79, "gap_type": "direct", "valence_top_at": "Γ", "conduction_bottom_at": "Γ", "least_direct_gap_eV": 1.79, "band_gap_with_spin_orbit_eV": 1.69, "least_direct_gap_with_spin_orbit_eV": 1.69}, "structure": {"cell": {"a": 5.943, "c": 11.628}, "sites": [["Li", "2a", 0, 0, 0], ["Li", "2c", 0, 0.5, 0.25], ["Ag", "2b", 0, 0, 0.5], ["Sb", "2d", 0, 0.5, 0.75], ["Se", "8g", 0.2352, 0.2485, 0.8741]], "relaxed_in": "r²SCAN+rVV10", "starting_structure": "a calculated one from the Alexandria database"}, "ground_state": {"method": "r²SCAN+rVV10", "program": "dft", "energy_above_hull_meV_per_atom": 36, "band_gap_eV": 1.17, "band_gap_with_spin_orbit_eV": 1.09, "magnetic_order": "none"}, "run_times": {"this_property": ["HSE06 single point with band energies (8 atoms, 75 k-points, bands at 6 k-points): 43 s on 16 vCPUs (Intel Xeon).", "HSE06 single point (8 atoms, 16 k-points): 11 s on 16 vCPUs (Intel Xeon).", "HSE06+SOC single point (8 atoms, 16 k-points): 68 s on 16 vCPUs (Intel Xeon).", "Together these used 33 vCPU-minutes."]}}